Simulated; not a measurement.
{"formula": "La2MgPdO6", "space_group": "P2_1/c", "property": "Seebeck coefficient against doping and temperature", "of": {"carriers": "holes"}, "method": {"name": "Boltzmann equation at a constant relaxation time, on HSE06's bands with spin–orbit coupling, as our own script fitted them to its levels and r²SCAN's", "program": "The DFT code and BoltzTraP2 26.3.1", "known_error": "In our only tests with gaps over 1 eV in r²SCAN, on three oxides and TiCoSb, whose gaps reach 2.2 eV, it fell short of all 14 measured coefficients, typically by a third."}, "notes": ["BoltzTraP2 interpolated the bands from 165 k-points that symmetry leaves distinct, and misses further points near the edges by about 2 meV.", "Each mass is that of one parabolic band with as many holes and the same conductivity or Seebeck coefficient.", "The values without an axis are for grains of all orientations side by side. In so low a symmetry the axes are the conductivity's principal ones, which are found anew at each doping and temperature.", "While one sign of carrier conducts, the coefficient depends on how the relaxation time changes with energy, and not on its length. The second set of values has scattering in proportion to the density of states, which in doped crystals missed measurements by more, nearly always falling short, and sometimes had the wrong sign.", "Doping only moves the Fermi level in the static crystal's bands, which is crude at 10²¹ per cm³. Phonon drag and polarons are left out, and whether the crystal can be so doped or so heated isn't calculated.", "The remaining notes are on the crystal's structure and ground state.", "In our tests on compounds of Rh, Ir, Pd, Pt or Au with oxygen or a halogen, the gap in r²SCAN was typically 30 to 50% narrower than HSE06's, which may itself be too wide."], "caution": "Some of these results are doubtful; see the notes after them.", "structure": {"cell": {"a": 5.579, "b": 5.611, "c": 9.656, "beta": 125.22}, "sites": [["La", "4e", 0.2581, 0.0384, 0.7499], ["Mg", "2a", 0, 0, 0], ["Pd", "2d", 0.5, 0, 0.5], ["O", "4e", 0.1731, 0.017, 0.253], ["O", "4e", 0.2588, 0.71, 0.0429], ["O", "4e", 0.3346, 0.2156, 0.0433]], "relaxed_in": "r²SCAN", "starting_structure": "a calculated one from the Alexandria database"}, "values": {"net_doping_per_cm3": [1e+18, 1e+19, 1e+20, 1e+21], "seebeck_coefficient_microvolt_per_K": {"300 K": [707, 509, 313, 131], "600 K": [784, 586, 388, 194], "900 K": [825, 627, 429, 232]}, "seebeck_coefficient_with_scattering_by_density_of_states_microvolt_per_K": {"300 K": [637, 439, 247, 74], "600 K": [728, 530, 332, 141], "900 K": [779, 581, 383, 188]}, "seebeck_coefficient_by_axis_microvolt_per_K": {"best conducting": {"300 K": [722, 523, 326, 134], "600 K": [788, 590, 392, 196], "900 K": [825, 627, 428, 231]}, "second": {"300 K": [682, 484, 288, 111], "600 K": [766, 568, 370, 177], "900 K": [823, 625, 428, 244]}, "third": {"300 K": [724, 526, 330, 148], "600 K": [801, 602, 404, 209], "900 K": [828, 630, 430, 222]}}, "conductivity_over_relaxation_time_1e18_per_ohm_m_s": {"300 K": [0.0077, 0.077, 0.76, 6.9], "600 K": [0.0053, 0.053, 0.52, 4.7], "900 K": [0.0037, 0.037, 0.37, 3.4]}, "conductivity_over_relaxation_time_by_axis_1e18_per_ohm_m_s": {"best conducting": {"300 K": [0.0089, 0.089, 0.9, 8.8], "600 K": [0.0066, 0.066, 0.65, 5.9], "900 K": [0.0047, 0.047, 0.46, 4.3]}, "second": {"300 K": [0.0087, 0.087, 0.85, 6.7], "600 K": [0.005, 0.05, 0.49, 4.2], "900 K": [0.0033, 0.033, 0.33, 3.0]}, "third": {"300 K": [0.0054, 0.054, 0.54, 5.3], "600 K": [0.0042, 0.042, 0.42, 3.9], "900 K": [0.0032, 0.032, 0.31, 2.9]}}, "fermi_level_below_the_valence_band_top_eV": {"300 K": [-0.14, -0.08, -0.02, 0.06], "600 K": [-0.36, -0.24, -0.12, 0.01], "900 K": [-0.6, -0.42, -0.24, -0.05]}, "conductivity_mass_in_electron_masses": {"300 K": [3.7, 3.7, 3.7, 4.1], "600 K": [5.4, 5.4, 5.4, 6.0], "900 K": [7.6, 7.6, 7.7, 8.3]}, "seebeck_mass_in_electron_masses": {"300 K": [5.2, 5.2, 5.2, 5.0], "600 K": [4.8, 4.8, 4.7, 4.6], "900 K": [4.4, 4.4, 4.3, 4.2]}, "highest_power_factor_over_relaxation_time_1e10_W_per_m_K2_s": {"300 K": 12, "600 K": 18, "900 K": 18}, "doping_at_that_power_factor_per_cm3": {"300 K": 6e+20, "600 K": 1e+21, "900 K": 1e+21}, "seebeck_coefficient_at_that_power_factor_microvolt_per_K": {"300 K": 164, "600 K": 194, "900 K": 232}, "gap_of_these_bands_eV": 3.39}, "ground_state": {"method": "r²SCAN", "program": "dft", "energy_above_hull_meV_per_atom": 0, "magnetic_order": "none"}, "notes_on_the_results": {"notes": ["The bands are r²SCAN's, corrected by a fit to HSE06's own levels at 50 k-points. Near the edges the fit misses a point that is left out of it by about 8 meV, on average.", "The bands have a gap of 3.39 eV, against a gap of 2.05 eV in r²SCAN with spin–orbit coupling. HSE06 places f bands only roughly, so these results would be unreliable if the narrow f bands of La lay near a band edge, which this calculation doesn't tell.", "Within 0.3 eV of their top, the valence bands have maxima at the zone-boundary point k = (0.5, 0.5, −0.5) (one valley), at the zone-boundary point k = (0.5, 0.5, −0.5) (one valley, 0.09 eV lower), at the zone-boundary point k = (0.5, 0, 0) (one valley, 0.09 eV lower), at the zone-boundary point k = (0, 0, 0.5) (one valley, 0.17 eV lower) and further off at other points. Here k is in the reciprocal axes of the conventional cell. Valleys with a barrier of under 15 meV between them count as one.", "The highest power factor is sought among the dopings of 10¹⁷ to 10²¹ per cm³ that give the coefficient the carriers' own sign, and leave the Fermi level within 0.5 eV of the gap. At 600 and 900 K it is still rising at one of those limits."]}, "run_times": {"this_property": ["r²SCAN+SOC single point with band energies, 5 runs (20 atoms, 36 k-points): from 15 s (bands at 8 k-points) to 47 s (bands at 66 k-points) on 16 vCPUs (AMD EPYC), summing to 2.5 min.", "Gaussian-process model of a hybrid's correction to the bands, 4 runs: 1 to 2 s each on 4 vCPUs (AMD EPYC), summing to 6 s.", "HSE06+SOC single point with band energies, 4 runs (20 atoms, 18 k-points, light settings): from 70 s (bands at 9 k-points) to 89 s (bands at 12 k-points) on 32 vCPUs (AMD EPYC), summing to 5.2 min.", "BoltzTraP2, band interpolation and Boltzmann transport (20 atoms, 18 bands, 165 irreducible k-points): 5 s on 4 vCPUs (AMD EPYC).", "BoltzTraP2, band interpolation and search for valleys (20 atoms, 18 bands, 165 irreducible k-points): 2 s on 4 vCPUs (AMD EPYC).", "Together these used 3.4 vCPU-hours."]}}